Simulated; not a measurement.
{"molecule": "FeOCl", "what": "The cross section and rate for the ionisation of chlorooxoiron by electrons, with its polarisability, in the gas", "formula": "ClFeO", "about": "Each species is calculated as one molecule in vacuum, in its lowest form found. Molecules are chosen to fill series, and some have never been made.", "series": ["The ions of MOCl, in the gas", "The ions of Fe(O)X, in the gas", "The ions of FeOClₙ, in the gas"], "method": {"structure": "The lowest form found of the neutral, a sextet, from starts that the learned potential OrbMol-v2 proposed. It was relaxed in ωB97X-D3(BJ), in PySCF.", "cross_section": "The binary-encounter-Bethe (BEB) model of Kim and Rudd (Phys. Rev. A 50, 3954), a formula with no fitted constant, on the binding and kinetic energies of Hartree–Fock orbitals from PySCF 2.15.1. Those are in def2-TZVP. The level with the largest share (68%) of the orbital that ωB97X-D3(BJ)'s ion lacks is moved to ωB97M-V's vertical ionisation energy, as is any that lies above that, and the others keep Hartree–Fock's energies, which are often too deep. The rates depend strongly on those levels, so they're rougher than the peak. It's the total over all the ions that a collision gives, but leaves out excitation followed by autoionisation. Orbitals of like energies are listed together. Atoms beyond Ne have that basis uncontracted, and SBKJC core potentials, after Huo and Kim (Chem. Phys. Lett. 319, 576). Ionisation from those cores is left out.", "on_G₀W₀'s_levels": "The same sum, on ωB97X-D3(BJ)'s orbitals in that basis, with their binding energies from PySCF's G₀W₀ (density-fitted, by analytic continuation), and with no level moved. Each estimates a band of the photoelectron spectrum, without spin–orbit coupling, though beyond about 20 eV a real band often breaks up into satellites. Levels that DFT puts deeper than 40 eV only keep DFT's energies, and are marked so. A level's make-up is Löwdin's, in the free atoms' orbitals. Each spin has levels of its own, which only roughly stand for the ion's multiplets.", "dipole_and_polarisability": "ωB97M-V without its VV10 term, in PySCF, with all electrons in x2c-TZVPPall and diffuse functions. The polarisability is the electronic part alone, from the dipole in small static fields."}, "checks_against_measurements": ["On 1 measured peak cross section of a transition metal's compound, BEB on Hartree–Fock's levels is off by 0.30 Å² (2.0%), but that is too few to judge. BEB on G₀W₀'s levels is off by 9.7%.", "The rates, and the cross sections away from the peak, aren't checked.", "On 23 measured first photoelectron bands of transition metals' compounds (mostly closed shells), G₀W₀ is off by a mean of 0.25 eV (2.6%) and at most 0.7 eV, which passes the limit of 5% that was set beforehand. Their deeper levels aren't checked.", "On 16 measured polarisabilities (of hydrides, halides, three metallocenes and OsO4), ωB97M-V is off by a mean of 0.31 Å³ (3.6%), which passes the limit of 6% that was set beforehand, as do its trends. It had no case like this one, so this counts as unchecked."], "doubts": ["Some of these results are doubtful; see the notes after them."], "vertical_ionisation_energy_eV": {"ωB97M-V": 10.95, "PBE0-D3(BJ)": 10.81, "r²SCAN-D4": 10.7, "B2GP-PLYP-D3(BJ)": 11.41, "CCSD(T)": 11.07}, "Hartree–Fock_orbitals_[binding_eV,kinetic_eV,electrons]": [[11.5, 63.4, 1], [12.0, 32.0, 2], [12.2, 23.0, 1], [13.1, 28.3, 1], [13.1, 36.4, 1], [13.1, 56.4, 1], [13.6, 84.7, 1], [13.9, 118.1, 1], [14.1, 73.0, 1, "moved to the ionisation energy"], [14.9, 58.0, 1], [15.7, 103.6, 1], [19.8, 157.3, 2], [20.6, 198.2, 2], [21.1, 186.4, 1], [28.6, 16.3, 2], [31.6, 79.2, 1], [35.9, 84.2, 1], [70.2, 103.1, 2], [71.0, 101.2, 1], [82.6, 105.5, 2], [84.3, 105.6, 1], [111.9, 55.8, 1], [122.6, 56.9, 1], [559.5, 794.5, 2]], "BEB_cross_section_Å²": {"12 eV": 0.0483, "15 eV": 0.853, "20 eV": 2.43, "30 eV": 4.62, "50 eV": 6.63, "70 eV": 7.21, "100 eV": 7.26, "200 eV": 6.18, "500 eV": 3.91, "1000 eV": 2.46}, "its_peak": {"eV": 86, "Å²": 7.3}, "BEB_rate_coefficient_for_Maxwellian_electrons_m³_per_s": {"kT = 2 eV": {"value": 1.1e-16, "with_the_methods'_highest_and_lowest_ionisation_energies": [1e-16, 1.1e-16]}, "kT = 3 eV": {"value": 1.1e-15, "with_the_methods'_highest_and_lowest_ionisation_energies": [1.1e-15, 1.1e-15]}, "kT = 5 eV": {"value": 8.3e-15, "with_the_methods'_highest_and_lowest_ionisation_energies": [8.1e-15, 8.4e-15]}, "kT = 10 eV": {"value": 4.6e-14, "with_the_methods'_highest_and_lowest_ionisation_energies": [4.6e-14, 4.7e-14]}}, "on_G₀W₀'s_levels": {"G₀W₀_levels_[binding_eV,kinetic_eV,electrons,make-up]": [[11.3, 70.4, 2, "59% Cl 3p, 30% O 2p"], [11.4, 47.4, 2, "55% Cl 3p, 33% O 2p"], [11.7, 82.3, 1, "66% O 2p"], [12.0, 58.0, 1, "49% O 2p, 41% Cl 3p"], [12.4, 53.6, 2, "55% O 2p, 39% Cl 3p"], [12.4, 68.5, 2, "40% Cl 3p, 34% Fe 3d"], [12.8, 39.0, 1, "76% Cl 3p"], [13.8, 55.5, 1, "48% Cl 3p, 26% O 2p"], [16.0, 143.3, 1, "62% Fe 3d, 21% O 2p"], [16.0, 169.0, 2, "84% Fe 3d"], [16.3, 203.5, 2, "99% Fe 3d"], [24.6, 16.7, 2, "93% Cl 3s"], [27.5, 81.2, 1, "86% O 2s"], [29.4, 84.9, 1, "87% O 2s"], [64.4, 102.8, 3, "99% Fe 3p", "DFT's"], [70.2, 105.1, 3, "100% Fe 3p", "DFT's"], [100.0, 55.8, 1, "99% Fe 3s", "DFT's"], [105.5, 56.7, 1, "99% Fe 3s", "DFT's"], [523.3, 793.9, 2, "100% O 1s", "DFT's"]], "BEB_cross_section_Å²": {"12 eV": 0.0912, "15 eV": 1.05, "20 eV": 2.77, "30 eV": 5.16, "50 eV": 7.38, "70 eV": 8.04, "100 eV": 8.14, "200 eV": 6.98, "500 eV": 4.42, "1000 eV": 2.78}, "its_peak": {"eV": 88, "Å²": 8.18}, "BEB_rate_coefficient_for_Maxwellian_electrons_m³_per_s": {"kT = 2 eV": 1.3e-16, "kT = 3 eV": 1.3e-15, "kT = 5 eV": 9.5e-15, "kT = 10 eV": 5.2e-14}, "agreement": "Its first level, at 11.29 eV, is 3% above ωB97M-V's vertical ionisation energy. Its peak is 12% above that on Hartree–Fock's levels, and its rate at kT = 3 eV is 18% above theirs."}, "in_ωB97M-V": {"dipole_moment_D": 0.46, "mean_polarisability_Å³": 7.19}, "atoms_in_ωB97X-D3(BJ)_Å": "Fe 0.000 0.000 0.000; O 1.526 -0.141 0.560; Cl -2.025 0.184 -0.745", "notes_on_the_results": {"doubts": ["The quartet of FeOCl lies too close to its sextet to be sure of its spin.", "In ωB97M-V, FeOCl⁺ at the neutral's structure is a mixture of spins (⟨S²⟩ is 6.72, against 6.00 for a pure quintet), and no energy is corrected for that."]}, "run_times": ["ωB97X-D3(BJ) relaxations of a neutral species, with its vibrations, and its single points in four functionals and with spin–orbit coupling, and its ions at that structure, its Hartree–Fock orbitals and its dipole in small fields, in PySCF (3 atoms): 558 s on 4 vCPUs (AMD EPYC).", "ωB97X-D3(BJ) single points of a neutral and its cation, with the neutral's Hartree–Fock orbitals and G0W0 levels, in PySCF (3 atoms): 33 s on 4 vCPUs (AMD EPYC)."]}